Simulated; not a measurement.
{"formula": "SrAu2Sb2", "space_group": "P4/nmm", "property": "Mössbauer parameters", "of": {"nucleus": "197Au"}, "method": {"name": "r²SCAN+rVV10", "program": "dft", "known_error": "Those of linear gold(I) were 11 to 38% too small, and those of square-planar gold(III) up to 1.9 mm/s off, most of all where the measured one is near zero."}, "notes": ["Spin–orbit coupling is left out, which can move the gradients at and beside Au and Sb. In our tests it moved some heavy elements' by next to nothing, and Bi's in Bi₂Se₃ by over half."], "caution": "The crystal's structure or ground state is in some doubt; see the notes after the results.", "values": {"sites": {"Au1": {"isomer_shift_mm_per_s": null, "quadrupole_splitting_mm_per_s": -0.97, "Vzz_1e21_V_per_m2": -9.14, "asymmetry": 0, "Vzz_axis": "along c"}, "Au2": {"isomer_shift_mm_per_s": null, "quadrupole_splitting_mm_per_s": -1.29, "Vzz_1e21_V_per_m2": -12.2, "asymmetry": 0, "Vzz_axis": "along c (towards a neighbouring Sb)"}}}, "structure": {"origin_choice": 2, "cell": {"a": 4.757, "c": 11.259}, "sites": [["Sr", "2c", 0.25, 0.25, 0.2343], ["Au", "2a", 0.75, 0.25, 0], ["Au", "2c", 0.25, 0.25, 0.6365], ["Sb", "2b", 0.75, 0.25, 0.5], ["Sb", "2c", 0.25, 0.25, 0.8706]], "relaxed_in": "r²SCAN+rVV10", "starting_structure": "a guess, made by putting other elements into another crystal's structure, and relaxing or resizing it with learned potentials"}, "ground_state": {"method": "r²SCAN+rVV10", "program": "dft", "energy_above_hull_meV_per_atom": 59, "magnetic_order": "none"}, "notes_on_the_results": {"notes": ["The parameters are for atoms at rest. Velocities are for the γ ray of 77.3 keV. The splitting has the sign of eQVzz, for the ground level's tabulated quadrupole moment Q of +547 mb (Stone, IAEA, INDC(NDS)-0833, 2021). A site's number counts its element's sites in the structure's order.", "At Au1 the isomer shift comes out as +1.54 mm/s.", "At Au2 the isomer shift comes out as +2.30 mm/s.", "By Löwdin's projections in the DFT code, Au1's d orbitals hold 9.70 electrons, and dxy + dx²−y² − (dxz + dyz)/2 − dz² is +0.02, with z along the axis of Vzz; Au2's d orbitals hold 9.64 electrons, and dxy + dx²−y² − (dxz + dyz)/2 − dz² is +0.01, with z along the axis of Vzz. These counts move charge from anions to cations, so they compare only between sites with like neighbours, and to about 0.03 electron. A positive imbalance makes Vzz more positive, but uneven p orbitals, which aren't counted, often outweigh it.", "The isomer shift is against a source in Pt, from the density at the nucleus by a straight line that is fitted to the measured shifts of 12 sites. It misses those by nearly a fifth of their range, so the shift isn't given as a value.", "The remaining notes are on the crystal's structure and ground state.", "Another structure of this formula, one built by analogy in space group P2_1/m, lies 15 meV per atom below the crystal."]}, "run_times": {"this_property": ["r²SCAN+rVV10 single point with electric field gradients (10 atoms, 1,440 k-points): 82 s on 4 vCPUs (Intel Xeon).", "r²SCAN+rVV10 single point with electric field gradients on a coarser k-mesh as a check (10 atoms, 726 k-points): 70 s on 4 vCPUs (Intel Xeon).", "r²SCAN+rVV10 single point (10 atoms, 384 k-points): 29 s on 4 vCPUs (AMD EPYC).", "Together these used 12 vCPU-minutes."]}}